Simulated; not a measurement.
{"formula": "LiTi2O4", "space_group": "Fd-3m", "property": "sound speeds, the Debye temperature, and rough estimates of the thermal conductivity", "method": {"name": "Christoffel's equation for sound, starting from the crystal as relaxed in optB86b-vdW", "program": "VASP 6.6.1", "run_in": "optB86b-vdW", "by_quantity": ["Debye temperature, longitudinal speed of sound, transverse speed of sound: optB86b-vdW, from the elastic constants"], "in_general": "The elastic constants, from strained cells in the ground state's own method, give the speeds and the Debye temperature. Cahill's model gives the conductivity of a glass, and Slack's formula a rough one for the crystal, with no scattering calculated and the anharmonicity guessed from Poisson's ratio. In our test on 51 measured crystals, with r²SCAN's elastic constants, Slack's was typically off by a factor of 2.6, either way. The ground state's own program gives the stresses. Our own scripts fit the elastic constants to them, and apply the published formulas."}, "values": {"longitudinal_sound_speed_of_a_polycrystal_in_km/s": 7.81, "shear_sound_speed_of_a_polycrystal_in_km/s": 4.28, "Debye_mean_of_the_sound_speeds_in_km/s": 4.74, "highest_sound_speed_in_any_direction_in_km/s": 8.19, "lowest_sound_speed_in_any_direction_in_km/s": 3.62, "acoustic_impedance_of_a_polycrystal_in_MRayl": 29.3, "Debye_temperature_from_the_elastic_constants_in_K": 644, "least_lattice_thermal_conductivity_at_300_K_by_Cahill's_model_in_W/(m_K)": 1.43, "lattice_thermal_conductivity_at_300_K_by_Slack's_formula_in_W/(m_K)": null}, "structure": {"origin_choice": 2, "cell": {"a": 8.386}, "sites": [["Li", "8a", 0.125, 0.125, 0.125], ["Ti", "16d", 0.5, 0.5, 0.5], ["O", "32e", 0.262, 0.262, 0.262]], "relaxed_in": "optB86b-vdW", "starting_structure": "a measured one from the Crystallography Open Database"}, "notes_on_the_results": {"notes": ["Sound, from the elastic constants by VASP's optB86b-vdW: in a polycrystal 7.81 km/s lengthwise and 4.28 in shear, from a bulk modulus of 138 GPa, a shear modulus of 68.7 GPa and a density of 3.75 g/cm³. Its acoustic impedance is 29.3 MRayl.", "The three waves' speeds in km/s are 7.35, 4.78 and 4.78 along a. Over all directions they range from 3.62 to 8.19.", "Debye temperature: 644 K, from a mean speed of 4.74 km/s, which is over the single crystal's directions and weights the slowest waves most.", "Cahill's model gives 1.43 W/(m K) at 300 K for the conductivity that its lattice would have as a glass, which is roughly the least that it could have.", "In optB86b-vdW it is a metal, whose electrons carry and scatter heat, so Slack's estimate is left out."]}, "run_times": {"this_calculation": ["The learned potential PET-OMat, finite-difference Hessian to precondition DFT's relaxation, 2 runs (14 atoms): 8 s each on 4 vCPUs (AMD EPYC).", "VASP, optB86b-vdW relaxation in a fixed cell for the elastic constants, 2 runs (14 atoms, 10×10×10 k-mesh, 3 steps): 17 to 18 min each on 16 vCPUs.", "Together these used 9.2 vCPU-hours."]}}